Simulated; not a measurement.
{"formula": "Ca2LaNi3Pt6", "space_group": "R-3m", "property": "magnetic ordering temperature, exchange couplings and magnons", "method": {"name": "r²SCAN linear response, with a classical Monte Carlo", "program": "The DFT code and UppASD 6.0.2"}, "notes": ["The spins are turned slightly, with all the electrons free to relax, and the energy is mapped on E = −Σ J e·e over pairs of unit vectors, so a positive J favours parallel spins.", "The model leaves out anisotropy, which can hold a collinear order against a small gain.", "The Curie–Weiss temperature is much rougher than an ordering temperature, and can have the wrong sign where couplings compete.", "A coupling's neighbours are the number of such pairs that an atom of its first site has, on average.", "An element's sites are numbered as they come in the structure.", "The values leave out spin–orbit coupling.", "The remaining notes are on the crystal's structure and ground state.", "r²SCAN can give a metal moments that are too large, or that the real one lacks, and can choose the wrong order."], "caution": "Some of these results are doubtful; see the notes after them.", "structure": {"cell": {"a": 5.383, "c": 24.789}, "sites": [["Ca", "6c", 0, 0, 0.1429], ["La", "3a", 0, 0, 0], ["Ni", "3b", 0, 0, 0.5], ["Ni", "6c", 0, 0, 0.3328], ["Pt", "18h", 0.1667, 0.8333, 0.251]], "relaxed_in": "r²SCAN", "starting_structure": "a calculated one from the Open Quantum Materials Database"}, "values": {"curie_temperature_K": null, "mean_field_temperature_K": null, "curie_weiss_temperature_K": 174, "model_keeps_the_order": false, "magnon_bandwidth_meV": null, "mean_spins_with_what_they_induce_μB": {"Ni1": 0.43, "Ni2": 0.6}, "chief_couplings": [{"pair": "Ni2–Ni2", "distance_Å": 3.11, "neighbours": 3, "J_meV": 6.48}, {"pair": "Ni2–Ni2", "distance_Å": 5.38, "neighbours": 6, "J_meV": 4.68}, {"pair": "Ni2–Ni2", "distance_Å": 6.22, "neighbours": 3, "J_meV": 2.12}, {"pair": "Ni2–Ni2", "distance_Å": 10.32, "neighbours": 3, "J_meV": -1.16}, {"pair": "Ni1–Ni2", "distance_Å": 4.14, "neighbours": 2, "J_meV": 2.09}, {"pair": "Ni1–Ni2", "distance_Å": 5.16, "neighbours": 6, "J_meV": 1.51}, {"pair": "Ni1–Ni1", "distance_Å": 5.38, "neighbours": 6, "J_meV": 1.16}]}, "ground_state": {"method": "r²SCAN", "program": "dft", "energy_above_hull_meV_per_atom": 30, "magnetic_order": "ferromagnetic"}, "notes_on_the_results": {"notes": ["In this calculation it is a metal.", "All of one atom's couplings add up to: Ni1 +21.7, Ni2 +51.7 meV. The model fades them out between 12 and 24 Å, and each sum is of the faded ones, though the chief couplings are given whole.", "Cooled in UppASD, the model ends in a spiral with a period of about 25 Å, 3.6 meV per spin below this order. That gain is 14.8% of the cooled state's energy. In that state the Ni1–Ni2 pairs at 5.16 Å that are parallel in this order have a mean cosine of +0.40, and the Ni2–Ni2 pairs at 10.32 Å that are parallel in this order have a mean cosine of −0.67.", "In a classical Monte Carlo (UppASD) the cooled state orders at 175 K, against 235 K in mean field. Since that state isn't the collinear order that was calculated, neither of its temperatures is given as a value. Couplings from small turns may not hold so far from the calculated order, so they suggest only that turning some spins would lower it. Moments this small change their size as they turn, which the model leaves out, so the temperatures may be wrong by a factor of two or more.", "The response is on a k-mesh of 500 points, with a smearing of 0.1 eV.", "A metal's distant couplings converge slowly. In our test on 142 metals of up to 16 atoms, by the force theorem, a k-mesh 1.5 times as fine, with the couplings faded out by 36 Å, changed the mean-field temperature by a median 1%. It changed those stiffnesses and magnon speeds that we would give as values by a median 3%, and one in ten by over 14%, and it reversed the order's stability against small turns in 9 of the metals."]}, "run_times": {"this_property": ["r²SCAN single point (12 atoms, 108 k-points, spin-polarised, light settings): 16 s on 4 vCPUs (AMD EPYC).", "r²SCAN single point with exchange couplings (12 atoms, 500 k-points, spin-polarised): 3.2 min on 16 vCPUs (Intel Xeon).", "UppASD, classical Heisenberg Monte Carlo temperature scan with the model's ground state (3 spins and 1,293 couplings per cell, supercells of some thousands of spins): 7.6 min on 2 vCPUs (AMD EPYC).", "Together these used 67 vCPU-minutes."]}}